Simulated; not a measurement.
{"formula": "CeYGeCl2", "space_group": "P3m1", "property": "Bader charges", "method": {"name": "r²SCAN+rVV10, with Bader's analysis of the density", "program": "our DFT code", "known_error": "In our tests on over 100 crystals, our DFT code's and VASP's mean charges of an element differed by 0.01 e in the median, and by about 0.3 e at most, in perchlorates, where our DFT code's match a calculation with all the electrons."}, "notes": ["Sites are numbered by element in the order of the structure's list, and are given only where an element's atoms differ by 0.05 e or more.", "A Bader charge is not an oxidation state: in a salt it's usually smaller, and in an alloy it also counts how the atoms share the space.", "Our own script averages the atoms' charges, and gives any maximum of the density on a bond between two like atoms of a non-metal or metalloid to those atoms.", "The remaining notes are on the crystal's structure and ground state.", "r²SCAN leaves the 4f electron of trivalent Ce at the Fermi level, which can make an insulator a metal. A partly filled 4f shell has several states in r²SCAN, and a calculation can end in one that is up to 0.1 eV per atom above the lowest.", "Beside the open 4f shell of trivalent Ce, Eu or Yb, the gap in r²SCAN+rVV10 usually opens at the 4f levels, and was 4 to 8 times too narrow in our tests on five oxides.", "r²SCAN+rVV10 can choose the wrong magnetic order, or give one to a crystal that really has none."], "caution": "The crystal's structure or ground state is in some doubt; see the notes after the results.", "values": {"mean_charges_e": {"Ce": 1.67, "Y": 1.86, "Ge": -1.94, "Cl": -0.79}, "charges_of_unlike_sites_e": {"Cl1": -0.82, "Cl2": -0.76}, "mean_basin_volumes_Å3": {"Ce": 21.9, "Y": 16.4, "Ge": 34.4, "Cl": 32.3}}, "structure": {"cell": {"a": 4.193, "c": 9.079}, "sites": [["Ce", "1a", 0, 0, 0], ["Y", "1b", "1/3", "2/3", 0.3641], ["Ge", "1c", "2/3", "1/3", 0.1882], ["Cl", "1a", 0, 0, 0.5267], ["Cl", "1b", "1/3", "2/3", 0.823]], "relaxed_in": "r²SCAN+rVV10", "starting_structure": "a calculated one from the Open Quantum Materials Database"}, "ground_state": {"method": "r²SCAN+rVV10", "program": "our DFT code", "energy_above_hull_meV_per_atom": 18, "magnetic_order": "antiferromagnetic", "kind_of_order_is_decided_in_this_method": false}, "notes_on_the_results": {"notes": ["The remaining notes are on the crystal's structure and ground state.", "The magnetic order is undecided, since the lowest states are too close to rank with confidence."]}, "run_times": {"this_property": ["Our DFT code, r²SCAN+rVV10 single point with Bader charges (20 atoms, 216 k-points, spin-polarised): 6.8 min on 16 vCPUs (Intel Xeon)."]}}